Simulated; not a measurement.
{"step": "cyclo[CH(SiH)CHCHCHCH]* → (Cp)* + SiH*", "abbreviations": {"Cp": "cyclopentadienyl, C5H5"}, "face": "tetragonal MoSi₂(112)", "about": "Part of a network of reactions for the thermal atomic layer deposition of MoSi2 on itself. The slab was cut from the crystal at rev-vdW-DF2's lattice (a = 3.215, c = 7.867 Å), and is 8.3 Å thick, with its lowest 57% of atoms held and Si outermost. In rev-vdW-DF2 it had the lowest surface energy of 19 endings of 9 low-index faces that aren't polar, each in its smallest cell, at chemical potentials midway between those of the film's equilibria with its two neighbouring solids. In rev-vdW-DF2's tests of this slab with Cl, CO and an adatom, a finer k-mesh than the energies' moved an energy of adsorption by up to 0.02 eV (1.8%), a wider cell (where the site was the same) by 0.03 eV (2.3%), and more held layers by 0.09 eV (7.4%), where the percentages are of those energies' mean size. Its outer atoms shift off their symmetric places, in patterns that lie within 0.02 eV a cell of one another. The film is taken to be this form of the crystal, though it may grow in another, or be amorphous.", "method": "Plane-wave PAW DFT in our DFT code. rev-vdW-DF2 made the structures and vibrations, from starts that learned potentials proposed, and r²SCAN+rVV10, optB88-vdW and RPBE are single points on those structures. optB88-vdW is close kin to rev-vdW-DF2, so their agreement shows little, and RPBE has no dispersion, so it binds large fragments too weakly. A star marks what is adsorbed. Each fragment is alone in its cell on a clean face, where a film that grows is crowded and rough. Energies are electronic, with no zero-point energy unless they say so. The slab is Mo24Si60, with its lowest 48 atoms held, in a cell of 1.24 nm² by 25 Å, with a dipole correction. Its k-mesh is 2×2 shifted for structures and 3×3 for energies, which are extrapolated from a Gaussian smearing of 0.2 eV. Each energy had a search for lower electronic states. rev-vdW-DF2's also tested for a magnet, and the other methods have spin only where it found one. Wavenumbers are with the slab held still, so by the reduced mass the stretch of a bond to one of its atoms is too low, by up to about half where that atom is much the lighter. Reactants and products are each at their lowest found, and apart, from runs that aren't among those timed here. Atoms count as bonded within 1.22 times the sum of their covalent radii plus 0.1 Å, and hollows of different stacking aren't told apart.", "search": "The learned potential PET-MAD began 18 scans and 40 guesses with the bonds half made, and refined the lowest, which it also tried at 24 other places. Another learned potential climbed from 32 copies of the lowest tops. DFT tried 4 of the lowest paths, and a lower one may exist. Moves between sites and conformers are taken to be faster than the step. One calculator jumped between all these structures, which is the likely cause of any warning on its trajectory's energy.", "known_errors": ["Against 15 barriers of small molecules on Ru, Rh, Ir and NiAl, derived from measurements (three are those of functionals that match molecular beams, one of them RPBE), the mean absolute error was 0.41 eV (46% of the mean size) in rev-vdW-DF2, 0.50 (55%) in r²SCAN+rVV10, 0.35 (39%) in optB88-vdW and 0.16 (18%) in RPBE. On average rev-vdW-DF2 put the 7 from the gas 0.56 eV (77%) too low, the 5 splittings on the surface 0.29 eV (31%) too low and the 3 recombinations 0.28 eV (22%) too high. In rev-vdW-DF2, 29 differences between them of over 0.2 eV (0.87 on average) were 58% off, and 86% had the right sign. So rev-vdW-DF2 missed our pass mark (0.2 eV and 25%, with differences under 50% off and 85% right in sign). RPBE met it. Trends between faces are barely tested. No measured case had a halogen, a precursor or a large ligand, or was on Mo or a silicide.", "A random 162 steps were searched again on PET-MAD alone, about three times as hard and from another seed. In rev-vdW-DF2 its top was over 0.1 eV lower (about 14% of a typical barrier) in 24, and that much higher in 11. Only 10 of the lower ones were converged saddles that lead to the products, and those were at most 0.5 eV lower.", "As a test of the program alone, VASP made r²SCAN+rVV10 single points on the same structures for 1099 steps of smaller fragments without spin. Its barriers differed from our DFT code's by a mean 0.004 eV (0.6% of their mean size), and by at most 0.03."], "outcome": "The top is a saddle that was converged on DFT's forces, with a negative curvature along its mode. DFT relaxations from its two sides gave the structures before and after it. Those could stop at 0.05 eV/Å, so either may be a shelf and no true minimum.", "top_above_the_reactants_eV": {"rev-vdW-DF2": 0.68, "r²SCAN+rVV10": 0.67, "optB88-vdW": 0.65, "RPBE": 0.24, "range": "0.44 eV, 79% of their mean size (0.03 eV without RPBE)"}, "reaction_energy_eV": {"rev-vdW-DF2": 0.24, "r²SCAN+rVV10": 0.13, "optB88-vdW": 0.27, "RPBE": 0.01, "range": "0.26 eV, 160% of their mean size (0.14 eV without RPBE)", "signs": "too near zero to tell"}, "rates": {"about": "By transition-state theory, at kT/h over the highest in free energy of the top and the two sides, with no tunnelling, diffusion or count of equivalent paths. Where two fragments meet, a constant is per site, and is to be multiplied by both coverages. The adsorbate's atoms vibrate harmonically on a rigid slab, with imaginary modes and those under 50 cm⁻¹ raised to that, which understates the entropy of what is loosely bound.", "°C": [200, 300, 400], "forward": {"rev-vdW-DF2_zero_point_change_to_the_top_eV": -0.04, "rev-vdW-DF2_prefactor_over_the_top_at_300_°C_per_s": "6.0e+14", "log10_rate_constant_per_s": {"rev-vdW-DF2": [7.8, 9.2, 10.1], "r²SCAN+rVV10": [7.9, 9.2, 10.2], "optB88-vdW": [8.1, 9.4, 10.3], "RPBE": [12.4, 13.0, 13.1], "range": [4.6, 3.8, 3.0], "range_without_RPBE": [0.3, 0.2, 0.2]}}, "backward": {"rev-vdW-DF2_zero_point_change_to_the_top_eV": -0.02, "rev-vdW-DF2_prefactor_over_the_top_at_300_°C_per_s": "8.1e+13", "log10_rate_constant_per_s": {"rev-vdW-DF2": [9.4, 10.2, 10.8], "r²SCAN+rVV10": [8.3, 9.4, 10.1], "optB88-vdW": [10.0, 10.7, 11.3], "RPBE": [11.6, 12.0, 12.2], "range": [3.3, 2.6, 2.1], "range_without_RPBE": [1.7, 1.3, 1.2]}}}, "in_rev-vdW-DF2": {"apart": {"cyclo[CH(SiH)CHCHCHCH]*": "Si to 1 Mo and 3 Si; C to 1 Si (×4)", "(Cp)*": "C to 1 Si (×3)", "SiH*": "Si to 1 Mo and 4 Si"}, "along_the_path": {"before": {"eV_against_the_top_on_the_structures_mesh": 0.0, "parting_Si1–C3_Å": 2.14, "bonded": "Si to 1 Mo and 2 Si; C to 1 Si"}, "top": {"eV_against_the_top_on_the_structures_mesh": 0.0, "parting_Si1–C3_Å": 2.24, "bonded": "Si to 1 Mo and 2 Si; C to 1 Si"}, "after": {"eV_against_the_top_on_the_structures_mesh": -0.2, "parting_Si1–C3_Å": 3.63, "bonded": "Si to 1 Mo and 2 Si; C to 1 Si"}}, "at_the_top": {"bonds_to_the_slab_Å": {"Si1–Si(s)": [2.34, 2.6], "Si1–Mo(s)": [2.53], "C11–Si(s)": [1.98]}, "own_bonds_Å": {"Si1–H2": 1.5, "Si1–C3": 2.24, "C3–C5": 1.41, "C5–C7": 1.42, "C7–C9": 1.38, "C3–C11": 1.51, "C9–C11": 1.48}, "bader_charge_e": -0.42, "bader_charges_e": {"Si1": 0.84, "C3": -0.27, "C5": -0.03, "C7": -0.02, "C9": -0.04, "C11": -0.54}, "work_function_eV": {"clean": 4.58, "with_it": 3.92}, "d_band_centre_of_the_bonded_atoms_when_clean_eV": -0.28, "largest_move_of_a_slab_atom_Å": 0.35, "wavenumbers_cm-1": "9 47 74 122 143 222 242 258 322 470 527 619 726 733 796 804 816 848 897 912 937 984 1045 1058 1088 1168 1256 1345 1381 1469 2056 2906 3056 3106 3113 3134", "structure_Å": "Si1 0.00 0.00 1.27; H2 -0.79 1.01 2.06; C3 -0.17 -1.75 2.67; H4 0.87 -2.06 2.64; C5 -0.74 -1.04 3.76; H6 -0.20 -0.36 4.41; C7 -2.14 -1.27 3.80; H8 -2.84 -0.77 4.47; C9 -2.47 -2.21 2.85; H10 -3.47 -2.60 2.65; C11 -1.27 -2.62 2.11; H12 -1.04 -3.70 2.24; Mo(s) -0.08 -0.78 -1.13; Si(s) -0.89 1.65 -0.53; Si(s) 1.99 0.65 0.23; Si(s) -1.45 -2.52 0.14"}}, "doubts": ["Some of these results are doubtful; see the notes after them."], "notes_on_the_results": {"doubts": ["cyclo[CH(SiH)CHCHCHCH]* moves an atom of the slab by 0.77 Å, so it doesn't simply lie on the face as that was cut.", "(Cp)* moves an atom of the slab by 1.29 Å, so it doesn't simply lie on the face as that was cut.", "SiH* moves distant atoms of the slab by up to 0.42 Å, so its energy may include a change of the face itself.", "On a rigid slab the saddle has no imaginary mode, so its lowest one is left out of the rates."]}, "run_times": ["a search for a fragment's poses with the learned potential PET-MAD (96 atoms): 661 s on 16 vCPUs (AMD EPYC).", "a search for a step's saddles with the learned potential PET-MAD (96 atoms): 803 s on 16 vCPUs (AMD EPYC).", "rev-vdW-DF2 search for a saddle and its ends in our DFT code, with the learned potential PET-MAD choosing the steps, 2 runs (96 atoms): 214 to 1,695 s each on 16 vCPUs (AMD EPYC, Intel Xeon).", "rev-vdW-DF2 relaxation of a slab in our DFT code (84 atoms): 23 s on 16 vCPUs (AMD EPYC).", "rev-vdW-DF2 single point on a slab in our DFT code, with a search for lower electronic states, 3 runs (84 to 96 atoms): 16 to 286 s each on 16 vCPUs (AMD EPYC).", "r²SCAN+rVV10 single point on a slab in our DFT code, with a search for lower electronic states, 2 runs (84 to 96 atoms): 92 to 398 s each on 16 vCPUs (AMD EPYC, Intel Xeon).", "optB88-vdW single point on a slab in our DFT code, with a search for lower electronic states, 2 runs (84 to 96 atoms): 29 to 54 s each on 16 vCPUs (AMD EPYC).", "RPBE single point on a slab in our DFT code, with a search for lower electronic states, 2 runs (84 to 96 atoms): 41 to 91 s each on 16 vCPUs (AMD EPYC, Intel Xeon).", "searches for saddles and their ends with a learned potential, and not DFT (96 atoms): 32 s on one shared H100.", "rev-vdW-DF2 force constants of an adsorbate by finite differences in our DFT code, 2 runs (96 atoms): 687 to 942 s each on 16 vCPUs (Intel Xeon)."]}